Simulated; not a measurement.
{"material": "amorphous SiO₂/largely crystalline HfO₂ with an oxide layer of 75% W and 25% Na", "family": "dipole layers between amorphous silica and largely crystalline hafnia", "design": {"dopant": "W", "codopant": "Na", "share": 25}, "added_cations_1e14_per_cm2": {"Na": 1.81, "W": 5.44}, "method": "Learned potentials made this structure. NEP89 quenched the two films, and PET-MAD relaxed them, and then, with every mass set to 25 u, melted the middle of the stack at 5000 K, held it at 3200 K for 4.5 ps, cooled it to 1400 K in 9 ps and then to 100 K, and relaxed it. r²SCAN at 500 eV (PAW, Γ point, dipole correction) then relaxed it for up to 12 steps, towards 0.12 eV/Å. Atoms tagged 0 stayed where the potentials put them, and those tagged 2 moved as one body. The undoped stacks' and crystalline oxides' values were calculated beforehand in the DFT code, with the same PAW files. A threshold shift is the vacuum step of a blank, which is the same stack with a layer of HfO₂, less this stack's.", "check_against_measurements": "This method missed its check: for six elements, differences between mean shifts were 0.32 V off, where 0.25 was allowed and predicting no change gives 0.44. That supports a large change's direction, and not its size. The other quantities are unchecked. No measured shift was compared for Na. No measured shift was compared for W.", "limits": "There is no silicon channel, gate metal or fixed charge, and the layer was put at the interface by hand. The potentials have no explicit long-range electrostatics. PET-MAD's energies favour large dipoles more than r²SCAN's do, so it probably exaggerates differences between layers. The slab's free faces can set its gap. The melt's height is fixed by an assumed volume for each oxide, which the added thickness mostly repeats.", "note": "This is one small glass. Its step scatters from glass to glass by 0.6 to 1.2 V, depending on the layer, so only the mean of many is a prediction. A state's shares are as the DFT code divides it among the atoms, and another division would give other shares.", "zero_of_the_shifts": "The blank only adds HfO₂ to HfO₂, which should shift nothing, yet its vacuum step lies 0.26 ± 0.05 V from that of the stack with no layer, for an unknown cause. So the zero of these shifts is unsure by about that much, and those from the blank were mostly more negative than the measured ones.", "threshold_shift_of_all_cells_V": {"mean": -0.614, "standard_error": 0.08, "cells": 126, "mean_from_the_stack_with_no_layer": -0.355}, "r2SCAN": {"vacuum_step_hafnia_less_silica_eV": -1.111, "slab_gap_eV": 2.63, "highest_filled_state_shares": {"O": 0.95, "Si": 0.0, "Hf": 0.05, "W": 0.0, "Na": 0.0}, "lowest_empty_state_shares": {"O": 0.37, "Si": 0.02, "Hf": 0.0, "W": 0.6, "Na": 0.0}, "threshold_shift_V": -0.409, "largest_force_left_eV_per_angstrom": 0.476, "dopants": {"Na": {"effective_coordination_number": 4.91, "oxygen_bond_angstrom": 2.368, "share_of_its_oxygens_on_Si": 0.36, "share_of_its_oxygens_on_Hf": 0.27}, "W": {"effective_coordination_number": 4.14, "oxygen_bond_angstrom": 1.807, "share_of_its_oxygens_on_Si": 0.38, "share_of_its_oxygens_on_Hf": 0.21}}, "Si_O_Si_bridges": 43, "oxygens_on_one_Si": 10, "O_O_bonds": 0}, "structure_from_the_learned_potentials": {"cell_angstrom": [10.5, 10.5, 30.0], "elements": "O Si O Si O O O Si O O Si Si O O Si Si O Si O Si O O O O O O Si O O Si Si O Si O O O O O O O O O Si O Si Si Si Si O O O O O O O O Si Si O O O O Si Si O O Si O O O O Si O O Hf O Hf O O O O O O O Hf Hf O Hf O O O O O O O O O O O Hf O Hf O O O Hf Hf O Hf O Hf O O O O Hf O O O O O Hf Hf Hf O Hf O Hf O O O O O Hf Hf O Hf Hf Hf O Hf O Hf O O O W O O O W W O O O O O O O O W O W W O O Na O Na O O", "tags": "100110101110011100010110001110011100100000011001011110001000101100111110121121111111111222122111222222212111222122212121222111112221211222211122111111111111111111111111111", "positions_angstrom": [[9.496, 4.379, 10.059], [8.084, 5.656, 6.526], [2.458, 1.23, 7.723], [0.984, 1.612, 11.886], [3.862, 6.034, 9.817], [4.621, 7.228, 5.432], [2.562, 3.097, 9.717], [8.967, 0.831, 7.111], [2.167, 9.133, 12.336], [6.909, 9.534, 10.794], [2.666, 3.727, 11.19], [7.81, 8.662, 6.728], [7.625, 8.585, 8.361], [6.224, 4.714, 9.508], [1.415, 7.684, 12.281], [6.374, 8.861, 9.403], [8.011, 5.58, 8.155], [2.859, 3.557, 5.694], [8.404, 7.239, 6.2], [4.999, 0.833, 13.647], [5.014, 1.647, 7.169], [8.281, 9.843, 12.997], [10.241, 2.682, 11.951], [6.356, 9.006, 6.096], [0.539, 3.223, 7.891], [4.599, 8.04, 7.895], [6.409, 2.265, 11.26], [8.481, 6.661, 10.687], [3.458, 0.438, 13.805], [5.016, 5.669, 5.846], [3.93, 6.607, 8.321], [5.342, 1.399, 12.194], [1.252, 7.374, 9.194], [1.343, 4.672, 11.382], [9.648, 1.973, 6.162], [4.716, 5.544, 7.424], [1.03, 0.817, 10.46], [10.43, 6.488, 8.879], [6.643, 5.344, 5.762], [5.637, 10.237, 8.685], [2.336, 6.854, 8.079], [2.965, 3.714, 7.305], [6.07, 1.26, 8.316], [6.583, 3.758, 11.799], [2.073, 10.169, 13.57], [10.417, 3.417, 6.372], [4.815, 8.59, 6.366], [8.145, 10.32, 11.43], [9.85, 0.458, 8.405], [9.491, 9.856, 10.687], [7.828, 1.411, 11.476], [2.362, 2.431, 12.125], [1.727, 7.204, 10.753], [3.967, 4.629, 5.099], [7.546, 1.38, 7.669], [0.984, 8.976, 8.971], [10.288, 4.23, 11.455], [3.644, 0.997, 6.581], [3.87, 9.921, 6.15], [9.304, 4.615, 6.142], [4.069, 4.394, 11.538], [1.226, 3.705, 5.39], [9.048, 5.8, 9.386], [9.062, 6.729, 12.217], [8.76, 9.914, 6.323], [3.258, 1.998, 5.334], [0.136, 10.24, 9.597], [1.694, 9.407, 14.94], [5.972, 2.097, 9.701], [10.288, 7.758, 12.309], [0.85, 0.661, 13.184], [2.073, 2.758, 8.257], [10.249, 2.652, 19.294], [3.235, 9.105, 23.08], [8.306, 3.57, 19.405], [8.457, 7.7, 21.256], [1.483, 7.991, 23.365], [1.502, 7.718, 21.156], [1.434, 10.42, 20.931], [6.738, 7.631, 19.249], [7.61, 2.038, 16.678], [8.667, 5.164, 20.643], [4.996, 2.43, 21.227], [4.969, 5.194, 21.007], [3.214, 0.952, 20.775], [3.242, 6.296, 20.679], [4.977, 10.385, 21.03], [10.234, 0.078, 24.468], [8.482, 4.175, 24.894], [4.981, 4.175, 24.901], [1.337, 4.058, 17.369], [8.485, 1.369, 24.843], [1.486, 9.429, 24.892], [4.985, 7.713, 21.197], [5.86, 6.2, 12.484], [3.312, 4.825, 19.168], [10.233, 9.105, 23.078], [8.482, 9.427, 24.894], [4.983, 6.618, 24.844], [3.235, 5.325, 24.47], [10.23, 1.328, 22.883], [3.235, 0.074, 24.47], [1.48, 6.619, 24.837], [8.44, 2.457, 21.178], [1.479, 1.371, 24.84], [10.233, 1.087, 20.724], [10.227, 6.434, 20.825], [8.528, 10.417, 21.094], [6.734, 0.076, 24.47], [3.236, 3.855, 23.079], [8.482, 2.74, 23.368], [10.173, 10.141, 19.189], [6.729, 3.856, 23.08], [3.235, 1.328, 22.888], [4.984, 9.426, 24.897], [1.658, 3.536, 19.467], [6.728, 6.579, 22.888], [3.237, 2.304, 19.284], [6.731, 9.107, 23.078], [1.507, 2.446, 21.218], [10.233, 6.577, 22.884], [8.482, 7.99, 23.368], [6.732, 5.324, 24.472], [1.469, 8.934, 19.402], [6.662, 4.811, 19.229], [8.487, 8.979, 19.647], [6.789, 10.066, 19.309], [4.995, 8.956, 19.575], [1.486, 4.177, 24.894], [3.234, 6.578, 22.886], [4.987, 1.369, 24.846], [6.703, 2.295, 19.253], [8.485, 6.616, 24.838], [4.985, 3.652, 19.569], [6.729, 6.272, 20.695], [10.234, 3.853, 23.079], [4.983, 7.988, 23.369], [1.485, 2.739, 23.366], [10.234, 5.325, 24.467], [10.102, 3.564, 15.167], [6.737, 0.996, 20.8], [5.04, 3.315, 17.424], [4.982, 2.738, 23.37], [6.732, 1.33, 22.886], [9.063, 4.574, 17.662], [7.378, 4.782, 14.752], [6.07, 5.81, 14.259], [5.327, 0.393, 17.244], [5.86, 9.969, 14.01], [6.15, 7.495, 15.033], [5.881, 1.912, 16.626], [1.675, 7.682, 15.683], [3.226, 10.048, 19.227], [1.302, 5.185, 20.594], [3.214, 7.064, 16.076], [4.635, 5.036, 14.809], [9.54, 5.192, 12.554], [0.301, 6.312, 15.867], [8.159, 9.253, 15.664], [1.298, 8.411, 17.283], [5.424, 5.548, 10.728], [10.134, 7.604, 19.249], [7.323, 8.85, 14.256], [10.388, 4.626, 16.484], [1.785, 7.036, 13.731], [5.888, 7.398, 10.034], [3.605, 4.96, 16.832], [3.311, 7.603, 19.208], [8.38, 3.108, 13.595], [8.038, 7.255, 13.377], [5.425, 1.905, 14.8]]}, "structure_after_r2SCAN": {"cell_angstrom": [10.5, 10.5, 30.0], "elements": "O Si O Si O O O Si O O Si Si O O Si Si O Si O Si O O O O O O Si O O Si Si O Si O O O O O O O O O Si O Si Si Si Si O O O O O O O O Si Si O O O O Si Si O O Si O O O O Si O O Hf O Hf O O O O O O O Hf Hf O Hf O O O O O O O O O O O Hf O Hf O O O Hf Hf O Hf O Hf O O O O Hf O O O O O Hf Hf Hf O Hf O Hf O O O O O Hf Hf O Hf Hf Hf O Hf O Hf O O O W O O O W W O O O O O O O O W O W W O O Na O Na O O", "tags": "100110101110011100010110001110011100100000011001011110001000101100111110121121111111111222122111222222212111222122212121222111112221211222211122111111111111111111111111111", "positions_angstrom": [[9.508, 4.35, 10.042], [8.084, 5.656, 6.526], [2.458, 1.23, 7.723], [1.042, 1.565, 11.898], [3.889, 6.044, 9.816], [4.621, 7.228, 5.432], [2.597, 3.076, 9.706], [8.967, 0.831, 7.111], [2.252, 9.075, 12.287], [6.944, 9.545, 10.784], [2.691, 3.7, 11.181], [7.81, 8.662, 6.728], [7.625, 8.585, 8.361], [6.29, 4.749, 9.58], [1.477, 7.648, 12.177], [6.384, 8.876, 9.41], [8.011, 5.58, 8.155], [2.859, 3.557, 5.694], [8.404, 7.239, 6.2], [5.074, 0.69, 13.561], [5.014, 1.647, 7.169], [8.328, 9.834, 12.992], [10.297, 2.636, 11.924], [6.356, 9.006, 6.096], [0.539, 3.223, 7.891], [4.599, 8.04, 7.895], [6.408, 2.23, 11.248], [8.505, 6.645, 10.68], [3.524, 0.373, 13.813], [5.016, 5.669, 5.846], [3.93, 6.607, 8.321], [5.336, 1.307, 12.111], [1.245, 7.38, 9.156], [1.37, 4.64, 11.346], [9.648, 1.973, 6.162], [4.716, 5.544, 7.424], [1.075, 0.798, 10.45], [10.43, 6.488, 8.879], [6.643, 5.344, 5.762], [5.637, 10.237, 8.685], [2.336, 6.854, 8.079], [2.965, 3.714, 7.305], [6.07, 1.26, 8.316], [6.588, 3.694, 11.855], [2.153, 10.065, 13.566], [10.417, 3.417, 6.372], [4.815, 8.59, 6.366], [8.179, 10.312, 11.431], [9.85, 0.458, 8.405], [9.523, 9.858, 10.687], [7.848, 1.401, 11.462], [2.41, 2.409, 12.124], [1.772, 7.17, 10.673], [3.967, 4.629, 5.099], [7.546, 1.38, 7.669], [0.984, 8.976, 8.971], [10.319, 4.187, 11.434], [3.644, 0.997, 6.581], [3.87, 9.921, 6.15], [9.304, 4.615, 6.142], [4.095, 4.383, 11.516], [1.226, 3.705, 5.39], [9.059, 5.778, 9.385], [9.132, 6.708, 12.191], [8.76, 9.914, 6.323], [3.258, 1.998, 5.334], [0.155, 10.248, 9.591], [1.799, 9.157, 14.85], [5.984, 2.121, 9.682], [10.354, 7.75, 12.263], [0.946, 0.588, 13.183], [2.073, 2.758, 8.257], [9.979, 1.903, 18.884], [2.926, 8.289, 22.696], [8.028, 2.789, 18.836], [8.154, 6.901, 20.87], [1.174, 7.175, 22.982], [1.203, 6.929, 20.811], [1.13, 9.663, 20.563], [6.429, 6.837, 18.885], [7.69, 1.995, 16.833], [8.381, 4.38, 20.187], [4.695, 1.63, 20.862], [4.691, 4.417, 20.663], [2.921, 0.187, 20.395], [2.929, 5.529, 20.337], [4.679, 9.591, 20.682], [9.925, -0.738, 24.084], [8.173, 3.359, 24.51], [4.672, 3.359, 24.518], [1.178, 3.454, 17.026], [8.176, 0.553, 24.459], [1.176, 8.613, 24.508], [4.668, 6.913, 20.835], [5.918, 6.178, 12.515], [3.017, 4.09, 18.844], [9.924, 8.289, 22.695], [8.173, 8.611, 24.51], [4.674, 5.802, 24.461], [2.926, 4.509, 24.086], [9.921, 0.512, 22.5], [2.926, -0.742, 24.087], [1.171, 5.803, 24.453], [8.086, 1.666, 20.673], [1.17, 0.555, 24.457], [9.912, 0.348, 20.324], [9.914, 5.645, 20.433], [8.206, 9.632, 20.731], [6.424, -0.74, 24.087], [2.927, 3.039, 22.696], [8.172, 1.924, 22.984], [9.844, 9.424, 18.833], [6.42, 3.04, 22.697], [2.926, 0.512, 22.504], [4.675, 8.61, 24.514], [1.354, 2.788, 19.08], [6.419, 5.763, 22.505], [2.94, 1.559, 18.92], [6.422, 8.291, 22.694], [1.195, 1.668, 20.832], [9.924, 5.761, 22.5], [8.173, 7.174, 22.984], [6.423, 4.508, 24.088], [1.166, 8.201, 19.097], [6.359, 4.015, 18.836], [8.186, 8.222, 19.284], [6.467, 9.29, 18.929], [4.687, 8.156, 19.243], [1.177, 3.361, 24.51], [2.925, 5.762, 22.503], [4.678, 0.553, 24.463], [6.26, 1.492, 18.79], [8.175, 5.8, 24.454], [4.654, 2.914, 19.25], [6.471, 5.458, 20.308], [9.925, 3.037, 22.695], [4.674, 7.172, 22.985], [1.176, 1.923, 22.983], [9.925, 4.509, 24.083], [9.94, 3.109, 14.914], [6.42, 0.217, 20.405], [4.689, 2.678, 17.082], [4.673, 1.922, 22.987], [6.423, 0.514, 22.503], [9.054, 4.201, 17.463], [7.619, 4.767, 14.708], [6.242, 5.728, 14.274], [5.471, -0.125, 16.74], [5.821, 9.73, 13.784], [6.307, 7.392, 15.096], [5.958, 1.506, 16.569], [1.672, 7.347, 15.438], [2.96, 9.299, 18.861], [0.989, 4.411, 20.225], [3.208, 6.791, 15.912], [4.876, 4.872, 14.858], [9.602, 5.174, 12.521], [0.427, 5.828, 15.544], [8.13, 9.325, 15.621], [1.054, 7.947, 17.001], [5.431, 5.577, 10.761], [9.872, 6.886, 18.895], [7.358, 8.797, 14.216], [10.294, 4.2, 16.188], [1.878, 6.84, 13.52], [5.889, 7.433, 10.07], [3.46, 4.562, 16.61], [2.982, 6.839, 18.866], [8.238, 2.942, 13.452], [8.124, 7.224, 13.36], [5.753, 1.661, 14.682]]}, "run_times": ["melt and quench of 2 cells with the learned potential PET-MAD, 64 runs (171 atoms): 2,325 to 6,696 s each on 4 vCPUs (AMD EPYC, Intel Xeon).", "r²SCAN relaxation, 127 runs (171 atoms): 141 to 1,203 s each on 16 vCPUs (AMD EPYC, Intel Xeon).", "HSE06 single point, 4 runs (171 atoms): 728 to 1,085 s each on 16 vCPUs (AMD EPYC, Intel Xeon)."]}